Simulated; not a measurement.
{"formula": "Hf2MnCo6", "space_group": "Fmmm", "property": "electric field gradients and quadrupole couplings", "method": {"name": "r²SCAN", "program": "dft", "known_error": "In our tests on 74 crystals, none a known magnet or with a U, 83 quadrupole couplings lay typically 10% from the measured ones, but small ones can be far off, and in four salts with nearly degenerate d orbitals Fe's Mössbauer splittings were mostly 1.6 to 3 times too large."}, "notes": ["The gradients are for atoms at rest. Vzz is the tensor's principal value of largest size. A coupling is the size of eQVzz/h, for the isotope's tabulated quadrupole moment Q (Stone, IAEA, INDC(NDS)-0833, 2021). A site's number counts its element's sites in the structure's order.", "Spin–orbit coupling is left out, which can move the gradients at and beside Hf. In our tests it moved some heavy elements' by next to nothing, and Bi's in Bi₂Se₃ by over half.", "The gradients are those of the magnetic state, whose order, uneven filling of the orbitals or slight distortion can give a site a gradient or an asymmetry that the structure's symmetry forbids. Where it makes a site's atoms differ, the largest is given. An NQR line leaves out the hyperfine field of that order, which would split it.", "The remaining notes are on the crystal's structure and ground state.", "r²SCAN puts the magnetic metals Cr, Fe and Co too low in energy beside many of their compounds, so one that has been made can seem unstable, most of all where that element is among its competing phases.", "r²SCAN can give a metal moments that are too large, or that the real one lacks, and can choose the wrong order."], "caution": "Some of these results are doubtful; see the notes after them.", "values": {"sites": {"Hf": {"Vzz_1e21_V_per_m2": 9.94, "asymmetry": 0.34, "isotope": "177Hf", "quadrupole_coupling_size_MHz": 810, "highest_NQR_line_MHz": 171}, "Mn": {"Vzz_1e21_V_per_m2": -5.51, "asymmetry": 0.82, "isotope": "55Mn", "quadrupole_coupling_size_MHz": 44.0, "highest_NQR_line_MHz": 12.0}, "Co1": {"Vzz_1e21_V_per_m2": -6.86, "asymmetry": 0.83, "Vzz_axis": "at 48° to its shortest bond (to Co)", "isotope": "59Co", "quadrupole_coupling_size_MHz": 69.6, "highest_NQR_line_MHz": 13.8}, "Co2": {"Vzz_1e21_V_per_m2": -1.9, "asymmetry": 0.26, "Vzz_axis": "towards a neighbouring Mn", "isotope": "59Co", "quadrupole_coupling_size_MHz": 19.3, "highest_NQR_line_MHz": 4.1}}}, "structure": {"cell": {"a": 4.567, "b": 8.593, "c": 12.073}, "sites": [["Hf", "8i", 0, 0, 0.3598], ["Mn", "4a", 0, 0, 0], ["Co", "8e", 0.25, 0.25, 0], ["Co", "16m", 0, 0.1701, 0.1731]], "relaxed_in": "r²SCAN", "starting_structure": "a calculated one, made by putting other elements into a structure from the Materials Project or the Crystallography Open Database and relaxing it with the learned potential PET-OMat"}, "ground_state": {"method": "r²SCAN", "program": "dft", "energy_above_hull_meV_per_atom": 54, "magnetic_order": "ferromagnetic"}, "notes_on_the_results": {"notes": ["By Löwdin's projections, Co1's d orbitals hold 7.76 electrons, and dxy + dx²−y² − (dxz + dyz)/2 − dz² is −0.14, with z along the axis of Vzz; Co2's d orbitals hold 7.77 electrons, and dxy + dx²−y² − (dxz + dyz)/2 − dz² is +0.04, with z along the axis of Vzz. These counts move charge from anions to cations, so they compare only between sites with like neighbours, and to about 0.03 electron. A positive imbalance makes Vzz more positive, but uneven p orbitals, which aren't counted, often outweigh it.", "At Hf and Mn, a coarser mesh of k-points may change the gradient by up to a quarter, or by 0.04 × 10²¹ V/m² where it is small.", "Where the asymmetry is near 1, Vzz's sign and axis say little.", "The remaining notes are on the crystal's structure and ground state.", "The crystal's relaxation began in space group C2/m with 9 atoms in the primitive cell, and ended within 0.03 Å of the higher symmetry of space group Fmmm."]}, "run_times": {"this_property": ["r²SCAN single point with electric field gradients, 2 runs (9 atoms, spin-polarised): 94 s (1,620 k-points) and 2.4 min (3,600 k-points) on 16 vCPUs (AMD EPYC).", "r²SCAN single point (9 atoms, 768 k-points, spin-polarised): 59 s on 16 vCPUs (AMD EPYC).", "Together these used 79 vCPU-minutes."]}}